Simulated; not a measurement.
{"material": "amorphous Hf₀.₉Mg₀.₁O₁.₉ on GaN", "family": "amorphous insulators on GaN and silicon carbide", "design": {"channel": "GaN", "host": "Hf", "guest": "Mg", "share": 0.1, "nitrogen": 0}, "what": "one periodic stack of amorphous Hf₀.₉Mg₀.₁O₁.₉ and GaN(0001), with two interfaces", "formula": "Ga120Hf33Mg4H18N120O79", "method": "Quenched from the melt with the learned potential PET-MAD, and partly relaxed in r²SCAN with the channel's inner planes held. The barriers use this stack's line-up, HSE06 edges for the channel, and dielectric-dependent PBE0 edges for the vibrating glass. The channel is two mirrored halves, whose backs are capped with hydrogen and face each other across a gap.", "check_against_measurements": {"summary": "Barriers for holes were compared with 18 photoemission values from three groups, mostly of simple oxides on GaN. A change of insulator within one group's values was 0.63 eV off, against 1.03 eV for predicting no change, but among the metal oxides alone it was hardly better than predicting no change. Barriers for electrons failed the same check (1.6 eV off, no better than no change), and oxynitrides, the interface's own dipole and the other properties are unchecked.", "properties": {"barrier for holes": {"bar": "missed, with an error in a change of 0.63 eV, where 0.5 was allowed and predicting no change gives 1.03", "least_change_taken_as_resolved": "0.65 eV"}}, "failed": {"barrier for electrons": "an error in a change of 1.63 eV, against a bar of 0.50 and 1.60 for predicting no change"}}, "known_limit": "Against 12 measured cases on GaN and SiC, ten of this method's conduction edges were within about 0.8 eV, as often high as low. MgO's was about 3 eV too low, and that of an oxide of Al and Ti 1.5 eV too high. So a change in the barrier for electrons between insulators was no better than predicting none.", "caveats": ["By our own rule, a cell is partly crystallised if its cations' strongest Bragg peak is over half a perfect crystal's. Glassy ones have 0.15 to 0.4 of it, and some lie between.", "The hybrid's gaps of these glasses can miss those of real films by about 2 eV either way. Silica's is 9.9 eV against a measured 8.9 (Afanas'ev and Stesmans, 2000), and MgO's barriers on GaN are 2.3 eV for holes and 0.1 for electrons, against a measured 1.2 and 2.8 (Supardan and colleagues, 2019)."], "against_photoemission": "This very pair wasn't compared. In the check's HfO₂ on GaN, the barrier for holes is 0.31 eV above the median of 2 series of measurements (whose values span 1.3 eV). This design may miss by another amount.", "quench_ps": 13.8, "partly_crystallised": false, "strongest_bragg_peak_of_the_cations": 0.343, "barriers_ev": {"electrons": 1.596, "holes": 1.242}, "r2scan_gap_at_one_k_point_ev": 1.981, "largest_force_left_ev_angstrom": 0.057, "structure_from_learned_potential": {"lattice_angstrom": [[9.567, 5.524, 0.0], [-9.567, 5.524, 0.0], [0.0, 0.0, 44.372]], "sites_fractional": [["Ga", 0.9969, 0.4968, 0.6321], ["Ga", 0.1648, 0.8295, 0.6313], ["Ga", 0.9984, 0.993, 0.6324], ["Ga", 0.1669, 0.3313, 0.6329], ["Ga", 0.3313, 0.6649, 0.6325], ["Ga", 0.3258, 0.1623, 0.6321], ["Ga", 0.4962, 0.4942, 0.6326], ["Ga", 0.6632, 0.8231, 0.6316], ["Ga", 0.4979, 0.9911, 0.6346], ["Ga", 0.6579, 0.328, 0.6315], ["Ga", 0.8314, 0.6579, 0.6322], ["Ga", 0.8322, 0.1642, 0.6248], ["N", 0.1639, 0.6619, 0.6176], ["N", 0.3349, 0.9982, 0.6188], ["N", 0.1597, 0.1622, 0.6174], ["N", 0.332, 0.4984, 0.6179], ["N", 0.4991, 0.8287, 0.6175], ["N", 0.4933, 0.328, 0.6172], ["N", 0.6651, 0.6581, 0.6176], ["N", 0.8309, 0.9951, 0.6183], ["N", 0.6623, 0.161, 0.6188], ["N", 0.8276, 0.4915, 0.6171], ["N", 0.9959, 0.8266, 0.6172], ["N", 1.0, 0.3306, 0.6175], ["Ga", 0.1667, 0.6663, 0.5738], ["Ga", 0.3339, 0.0001, 0.5744], ["Ga", 0.1659, 0.1663, 0.5739], ["Ga", 0.3336, 0.5002, 0.5741], ["Ga", 0.4995, 0.8326, 0.5739], ["Ga", 0.4987, 0.3331, 0.5737], ["Ga", 0.6664, 0.6647, 0.5739], ["Ga", 0.8333, 0.9976, 0.5732], ["Ga", 0.664, 0.1658, 0.5734], ["Ga", 0.8327, 0.4993, 0.5737], ["Ga", 0.9993, 0.8322, 0.5737], ["Ga", 0.0022, 0.335, 0.5731], ["N", 0.0, 0.5, 0.5594], ["N", 0.1667, 0.8333, 0.5594], ["N", 0.0, 0.0, 0.5594], ["N", 0.1667, 0.3333, 0.5594], ["N", 0.3333, 0.6667, 0.5594], ["N", 0.3333, 0.1667, 0.5594], ["N", 0.5, 0.5, 0.5594], ["N", 0.6667, 0.8333, 0.5594], ["N", 0.5, 0.0, 0.5594], ["N", 0.6667, 0.3333, 0.5594], ["N", 0.8333, 0.6667, 0.5594], ["N", 0.8333, 0.1667, 0.5594], ["Ga", 0.0, 0.5, 0.5153], ["Ga", 0.1667, 0.8333, 0.5153], ["Ga", 0.0, 0.0, 0.5153], ["Ga", 0.1667, 0.3333, 0.5153], ["Ga", 0.3333, 0.6667, 0.5153], ["Ga", 0.3333, 0.1667, 0.5153], ["Ga", 0.5, 0.5, 0.5153], ["Ga", 0.6667, 0.8333, 0.5153], ["Ga", 0.5, 0.0, 0.5153], ["Ga", 0.6667, 0.3333, 0.5153], ["Ga", 0.8333, 0.6667, 0.5153], ["Ga", 0.8333, 0.1667, 0.5153], ["N", 0.1667, 0.6667, 0.5008], ["N", 0.3333, 1.0, 0.5008], ["N", 0.1667, 0.1667, 0.5008], ["N", 0.3333, 0.5, 0.5008], ["N", 0.5, 0.8333, 0.5008], ["N", 0.5, 0.3333, 0.5008], ["N", 0.6667, 0.6667, 0.5008], ["N", 0.8333, 1.0, 0.5008], ["N", 0.6667, 0.1667, 0.5008], ["N", 0.8333, 0.5, 0.5008], ["N", 0.0, 0.8333, 0.5008], ["N", 1.0, 0.3333, 0.5008], ["Ga", 0.1667, 0.6667, 0.4567], ["Ga", 0.3333, 1.0, 0.4567], ["Ga", 0.1667, 0.1667, 0.4567], ["Ga", 0.3333, 0.5, 0.4567], ["Ga", 0.5, 0.8333, 0.4567], ["Ga", 0.5, 0.3333, 0.4567], ["Ga", 0.6667, 0.6667, 0.4567], ["Ga", 0.8333, 1.0, 0.4567], ["Ga", 0.6667, 0.1667, 0.4567], ["Ga", 0.8333, 0.5, 0.4567], ["Ga", 0.0, 0.8333, 0.4567], ["Ga", 1.0, 0.3333, 0.4567], ["N", 0.0, 0.5, 0.4423], ["N", 0.1667, 0.8333, 0.4423], ["N", 0.0, 0.0, 0.4423], ["N", 0.1667, 0.3333, 0.4423], ["N", 0.3333, 0.6667, 0.4423], ["N", 0.3333, 0.1667, 0.4423], ["N", 0.5, 0.5, 0.4423], ["N", 0.6667, 0.8333, 0.4423], ["N", 0.5, 0.0, 0.4423], ["N", 0.6667, 0.3333, 0.4423], ["N", 0.8333, 0.6667, 0.4423], ["N", 0.8333, 0.1667, 0.4423], ["Ga", 0.0, 0.5, 0.3982], ["Ga", 0.1667, 0.8333, 0.3982], ["Ga", 0.0, 0.0, 0.3982], ["Ga", 0.1667, 0.3333, 0.3982], ["Ga", 0.3333, 0.6667, 0.3982], ["Ga", 0.3333, 0.1667, 0.3982], ["Ga", 0.5, 0.5, 0.3982], ["Ga", 0.6667, 0.8333, 0.3982], ["Ga", 0.5, 0.0, 0.3982], ["Ga", 0.6667, 0.3333, 0.3982], ["Ga", 0.8333, 0.6667, 0.3982], ["Ga", 0.8333, 0.1667, 0.3982], ["N", 0.1667, 0.6667, 0.3838], ["N", 0.3333, 1.0, 0.3838], ["N", 0.1667, 0.1667, 0.3838], ["N", 0.3333, 0.5, 0.3838], ["N", 0.5, 0.8333, 0.3838], ["N", 0.5, 0.3333, 0.3838], ["N", 0.6667, 0.6667, 0.3838], ["N", 0.8333, 1.0, 0.3838], ["N", 0.6667, 0.1667, 0.3838], ["N", 0.8333, 0.5, 0.3838], ["N", 0.0, 0.8333, 0.3838], ["N", 1.0, 0.3333, 0.3838], ["H", 0.3333, 1.0, 0.3608], ["H", 0.1667, 0.1667, 0.3608], ["H", 0.3333, 0.5, 0.3608], ["H", 0.5, 0.8333, 0.3608], ["H", 0.6667, 0.6667, 0.3608], ["H", 0.6667, 0.1667, 0.3608], ["H", 0.8333, 0.5, 0.3608], ["H", 0.0, 0.8333, 0.3608], ["H", 1.0, 0.3333, 0.3608], ["Ga", 0.0027, 0.4999, 0.0013], ["Ga", 0.1714, 0.8388, 0.9996], ["Ga", 0.0025, 0.0036, 0.9994], ["Ga", 0.1664, 0.3329, 0.0023], ["Ga", 0.3339, 0.668, 0.0008], ["Ga", 0.3381, 0.1729, 0.997], ["Ga", 0.496, 0.5018, 0.0005], ["Ga", 0.6699, 0.8352, 0.0001], ["Ga", 0.498, 0.9984, 0.9982], ["Ga", 0.6677, 0.34, 0.999], ["Ga", 0.8394, 0.6722, 0.9996], ["Ga", 0.836, 0.1701, 0.0005], ["N", 0.1682, 0.6708, 0.0143], ["N", 0.337, 0.0056, 0.0133], ["N", 0.171, 0.1672, 0.0142], ["N", 0.3317, 0.5026, 0.0156], ["N", 0.5008, 0.8345, 0.0143], ["N", 0.5019, 0.3376, 0.0143], ["N", 0.6687, 0.6668, 0.0133], ["N", 0.8365, 0.0026, 0.0149], ["N", 0.6648, 0.1691, 0.0124], ["N", 0.8352, 0.5033, 0.0144], ["N", 0.0045, 0.8377, 0.0142], ["N", 0.0001, 0.3337, 0.0158], ["Ga", 0.1668, 0.6675, 0.0584], ["Ga", 0.3343, 0.0014, 0.0577], ["Ga", 0.1678, 0.166, 0.0582], ["Ga", 0.3333, 0.5006, 0.0591], ["Ga", 0.5002, 0.8339, 0.0583], ["Ga", 0.5001, 0.3336, 0.0581], ["Ga", 0.6671, 0.6666, 0.058], ["Ga", 0.8342, 0.0002, 0.0584], ["Ga", 0.6661, 0.167, 0.0575], ["Ga", 0.8333, 0.5003, 0.0583], ["Ga", 0.0006, 0.834, 0.0583], ["Ga", 0.9998, 0.3329, 0.0591], ["N", 0.0, 0.5, 0.073], ["N", 0.1667, 0.8333, 0.073], ["N", 0.0, 0.0, 0.073], ["N", 0.1667, 0.3333, 0.073], ["N", 0.3333, 0.6667, 0.073], ["N", 0.3333, 0.1667, 0.073], ["N", 0.5, 0.5, 0.073], ["N", 0.6667, 0.8333, 0.073], ["N", 0.5, 0.0, 0.073], ["N", 0.6667, 0.3333, 0.073], ["N", 0.8333, 0.6667, 0.073], ["N", 0.8333, 0.1667, 0.073], ["Ga", 0.0, 0.5, 0.1171], ["Ga", 0.1667, 0.8333, 0.1171], ["Ga", 0.0, 0.0, 0.1171], ["Ga", 0.1667, 0.3333, 0.1171], ["Ga", 0.3333, 0.6667, 0.1171], ["Ga", 0.3333, 0.1667, 0.1171], ["Ga", 0.5, 0.5, 0.1171], ["Ga", 0.6667, 0.8333, 0.1171], ["Ga", 0.5, 0.0, 0.1171], ["Ga", 0.6667, 0.3333, 0.1171], ["Ga", 0.8333, 0.6667, 0.1171], ["Ga", 0.8333, 0.1667, 0.1171], ["N", 0.1667, 0.6667, 0.1315], ["N", 0.3333, 1.0, 0.1315], ["N", 0.1667, 0.1667, 0.1315], ["N", 0.3333, 0.5, 0.1315], ["N", 0.5, 0.8333, 0.1315], ["N", 0.5, 0.3333, 0.1315], ["N", 0.6667, 0.6667, 0.1315], ["N", 0.8333, 1.0, 0.1315], ["N", 0.6667, 0.1667, 0.1315], ["N", 0.8333, 0.5, 0.1315], ["N", 0.0, 0.8333, 0.1315], ["N", 1.0, 0.3333, 0.1315], ["Ga", 0.1667, 0.6667, 0.1756], ["Ga", 0.3333, 1.0, 0.1756], ["Ga", 0.1667, 0.1667, 0.1756], ["Ga", 0.3333, 0.5, 0.1756], ["Ga", 0.5, 0.8333, 0.1756], ["Ga", 0.5, 0.3333, 0.1756], ["Ga", 0.6667, 0.6667, 0.1756], ["Ga", 0.8333, 1.0, 0.1756], ["Ga", 0.6667, 0.1667, 0.1756], ["Ga", 0.8333, 0.5, 0.1756], ["Ga", 0.0, 0.8333, 0.1756], ["Ga", 1.0, 0.3333, 0.1756], ["N", 0.0, 0.5, 0.19], ["N", 0.1667, 0.8333, 0.19], ["N", 0.0, 0.0, 0.19], ["N", 0.1667, 0.3333, 0.19], ["N", 0.3333, 0.6667, 0.19], ["N", 0.3333, 0.1667, 0.19], ["N", 0.5, 0.5, 0.19], ["N", 0.6667, 0.8333, 0.19], ["N", 0.5, 0.0, 0.19], ["N", 0.6667, 0.3333, 0.19], ["N", 0.8333, 0.6667, 0.19], ["N", 0.8333, 0.1667, 0.19], ["Ga", 0.0, 0.5, 0.2341], ["Ga", 0.1667, 0.8333, 0.2341], ["Ga", 0.0, 0.0, 0.2341], ["Ga", 0.1667, 0.3333, 0.2341], ["Ga", 0.3333, 0.6667, 0.2341], ["Ga", 0.3333, 0.1667, 0.2341], ["Ga", 0.5, 0.5, 0.2341], ["Ga", 0.6667, 0.8333, 0.2341], ["Ga", 0.5, 0.0, 0.2341], ["Ga", 0.6667, 0.3333, 0.2341], ["Ga", 0.8333, 0.6667, 0.2341], ["Ga", 0.8333, 0.1667, 0.2341], ["N", 0.1667, 0.6667, 0.2486], ["N", 0.3333, 1.0, 0.2486], ["N", 0.1667, 0.1667, 0.2486], ["N", 0.3333, 0.5, 0.2486], ["N", 0.5, 0.8333, 0.2486], ["N", 0.5, 0.3333, 0.2486], ["N", 0.6667, 0.6667, 0.2486], ["N", 0.8333, 1.0, 0.2486], ["N", 0.6667, 0.1667, 0.2486], ["N", 0.8333, 0.5, 0.2486], ["N", 0.0, 0.8333, 0.2486], ["N", 1.0, 0.3333, 0.2486], ["H", 0.3333, 1.0, 0.2715], ["H", 0.1667, 0.1667, 0.2715], ["H", 0.3333, 0.5, 0.2715], ["H", 0.5, 0.8333, 0.2715], ["H", 0.6667, 0.6667, 0.2715], ["H", 0.6667, 0.1667, 0.2715], ["H", 0.8333, 0.5, 0.2715], ["H", 0.0, 0.8333, 0.2715], ["H", 1.0, 0.3333, 0.2715], ["O", 0.9036, 0.5331, 0.7381], ["O", 0.9348, 0.0186, 0.7903], ["Hf", 0.3284, 0.5095, 0.6983], ["O", 0.7255, 0.9789, 0.8498], ["Hf", 0.0683, 0.5836, 0.8772], ["O", 0.3965, 0.1145, 0.7246], ["O", 0.8976, 0.7879, 0.8974], ["Hf", 0.1334, 0.083, 0.8122], ["O", 0.0238, 0.376, 0.7715], ["O", 0.609, 0.4003, 0.8454], ["Mg", 0.0063, 0.1734, 0.9373], ["O", 0.9854, 0.5643, 0.7964], ["O", 0.0157, 0.4017, 0.8466], ["O", 0.3831, 0.0365, 0.7899], ["Hf", 0.3443, 0.8605, 0.8173], ["O", 0.4377, 0.8411, 0.7318], ["O", 0.0535, 0.2204, 0.7315], ["O", 0.8279, 0.7444, 0.725], ["O", 0.4552, 0.4891, 0.9594], ["Hf", 0.8928, 0.3563, 0.8086], ["Hf", 0.8684, 0.1847, 0.7444], ["O", 0.8631, 0.8008, 0.8388], ["O", 0.2594, 0.6172, 0.8995], ["O", 0.8951, 0.5859, 0.8543], ["Hf", 0.5443, 0.234, 0.8147], ["O", 0.1615, 0.7153, 0.841], ["Hf", 0.3206, 0.8105, 0.9306], ["O", 0.1677, 0.9457, 0.8385], ["O", 0.72, 0.3316, 0.7846], ["Hf", 0.2048, 0.3402, 0.7628], ["O", 0.4278, 0.4883, 0.9049], ["O", 0.8855, 0.6932, 0.9578], ["O", 0.5267, 0.8878, 0.7955], ["O", 0.6806, 0.801, 0.7747], ["Hf", 0.2515, 0.999, 0.7537], ["O", 0.3151, 0.6549, 0.958], ["Hf", 0.4167, 0.4299, 0.8202], ["O", 0.5604, 0.6054, 0.8399], ["O", 0.1778, 0.3454, 0.6741], ["Hf", 0.5563, 0.9757, 0.8722], ["O", 0.8379, 0.6448, 0.6742], ["O", 0.1607, 0.8252, 0.6725], ["O", 0.7931, 0.2632, 0.7166], ["Hf", 0.8702, 0.9329, 0.876], ["O", 0.852, 0.0395, 0.909], ["Hf", 0.6834, 0.9979, 0.937], ["O", 0.7967, 0.151, 0.789], ["O", 0.7619, 0.9944, 0.7276], ["Hf", 0.4598, 0.7216, 0.7643], ["O", 0.156, 0.7868, 0.7317], ["Hf", 0.8723, 0.5241, 0.9363], ["Mg", 0.1311, 0.1594, 0.6978], ["Hf", 0.2804, 0.4802, 0.9341], ["O", 0.2718, 0.7204, 0.7825], ["O", 0.3427, 0.2158, 0.8342], ["O", 0.1438, 0.025, 0.9008], ["Hf", 0.4594, 0.2895, 0.702], ["O", 0.1953, 0.859, 0.9569], ["O", 0.515, 0.8407, 0.9068], ["Hf", 0.0369, 0.8689, 0.932], ["O", 0.4745, 0.2384, 0.8947], ["O", 0.4635, 0.0533, 0.8439], ["Hf", 0.5947, 0.8793, 0.703], ["O", 0.6701, 0.8021, 0.6721], ["O", 0.4894, 0.9638, 0.9559], ["O", 0.505, 0.9601, 0.6752], ["O", 0.0713, 0.9745, 0.7303], ["O", 0.3088, 0.1806, 0.6725], ["Hf", 0.72, 0.4925, 0.765], ["O", 0.3474, 0.9314, 0.8933], ["Hf", 0.4576, 0.652, 0.8763], ["O", 0.0764, 0.8856, 0.7858], ["O", 0.8897, 0.4223, 0.8982], ["O", 0.376, 0.2049, 0.9564], ["O", 0.0295, 0.1028, 0.8507], ["O", 0.6962, 0.4904, 0.9032], ["O", 0.007, 0.9793, 0.6735], ["O", 0.6423, 0.4541, 0.7227], ["Hf", 0.3033, 0.0698, 0.875], ["O", 0.6585, 0.1372, 0.8998], ["Hf", 0.7309, 0.9595, 0.8053], ["O", 0.4883, 0.4891, 0.6749], ["Hf", 0.6891, 0.3179, 0.8804], ["O", 0.229, 0.1626, 0.7712], ["O", 0.2319, 0.5348, 0.7361], ["Hf", 0.7274, 0.6189, 0.8658], ["O", 0.1263, 0.3238, 0.9038], ["Mg", 0.3061, 0.8231, 0.698], ["O", 0.3309, 0.6677, 0.6745], ["O", 0.4326, 0.7901, 0.8486], ["Hf", 0.8883, 0.8503, 0.763], ["Hf", 0.0065, 0.8234, 0.6981], ["O", 0.0685, 0.6938, 0.9127], ["O", 0.9904, 0.4844, 0.9604], ["Hf", 0.8131, 0.4342, 0.6983], ["Hf", 0.504, 0.367, 0.9328], ["O", 0.6771, 0.8487, 0.9596], ["O", 0.3062, 0.4754, 0.8519], ["O", 0.6303, 0.3208, 0.673], ["O", 0.1571, 0.3258, 0.9611], ["O", 0.5216, 0.671, 0.7216], ["O", 0.5281, 0.3851, 0.7879], ["O", 0.8291, 0.6718, 0.7864], ["O", 0.9665, 0.472, 0.672], ["O", 0.7233, 0.2539, 0.8389], ["Hf", 0.0995, 0.5973, 0.7568], ["Hf", 0.9984, 0.7392, 0.8225], ["O", 0.3301, 0.3484, 0.7243], ["O", 0.0142, 0.0062, 0.9575], ["O", 0.179, 0.296, 0.8098], ["O", 0.6689, 0.7539, 0.8831], ["Mg", 0.6654, 0.6387, 0.6977], ["Hf", 0.121, 0.3108, 0.8599], ["O", 0.6776, 0.3867, 0.9567], ["O", 0.3812, 0.5206, 0.7824], ["O", 0.8346, 0.1599, 0.9592]]}, "structure_after_r2scan": {"lattice_angstrom": [[9.567, 5.524, 0.0], [-9.567, 5.524, 0.0], [0.0, 0.0, 44.372]], "sites_fractional": [["Ga", 0.9984, 0.4989, 0.6325], ["Ga", 0.1659, 0.8316, 0.6317], ["Ga", 0.9998, 0.9954, 0.6326], ["Ga", 0.1681, 0.3332, 0.6332], ["Ga", 0.3321, 0.6669, 0.6327], ["Ga", 0.3272, 0.1642, 0.6326], ["Ga", 0.4973, 0.4964, 0.6329], ["Ga", 0.6644, 0.8254, 0.6321], ["Ga", 0.4995, 0.9932, 0.6348], ["Ga", 0.659, 0.3301, 0.6317], ["Ga", 0.8331, 0.6604, 0.6325], ["Ga", 0.8334, 0.1659, 0.625], ["N", 0.1652, 0.6642, 0.6178], ["N", 0.3361, 0.0, 0.619], ["N", 0.1614, 0.1643, 0.6176], ["N", 0.333, 0.5004, 0.6181], ["N", 0.5004, 0.8305, 0.6177], ["N", 0.4943, 0.3301, 0.6174], ["N", 0.6664, 0.6605, 0.6179], ["N", 0.832, 0.9968, 0.6184], ["N", 0.6635, 0.1631, 0.6188], ["N", 0.8292, 0.4936, 0.6173], ["N", 0.9976, 0.829, 0.6175], ["N", 0.0012, 0.3327, 0.6178], ["Ga", 0.1669, 0.6666, 0.574], ["Ga", 0.334, 0.0004, 0.5746], ["Ga", 0.1662, 0.1667, 0.574], ["Ga", 0.3339, 0.5006, 0.5742], ["Ga", 0.4997, 0.8328, 0.5741], ["Ga", 0.4987, 0.3333, 0.5738], ["Ga", 0.6666, 0.665, 0.5741], ["Ga", 0.8334, 0.9977, 0.5734], ["Ga", 0.664, 0.166, 0.5735], ["Ga", 0.8329, 0.4997, 0.5739], ["Ga", 0.9996, 0.8323, 0.5739], ["Ga", 0.0025, 0.3354, 0.5733], ["N", 0.0, 0.5, 0.5594], ["N", 0.1667, 0.8333, 0.5594], ["N", 0.0, 0.0, 0.5594], ["N", 0.1667, 0.3333, 0.5594], ["N", 0.3333, 0.6667, 0.5594], ["N", 0.3333, 0.1667, 0.5594], ["N", 0.5, 0.5, 0.5594], ["N", 0.6667, 0.8333, 0.5594], ["N", 0.5, 0.0, 0.5594], ["N", 0.6667, 0.3333, 0.5594], ["N", 0.8333, 0.6667, 0.5594], ["N", 0.8333, 0.1667, 0.5594], ["Ga", 0.0, 0.5, 0.5153], ["Ga", 0.1667, 0.8333, 0.5153], ["Ga", 0.0, 0.0, 0.5153], ["Ga", 0.1667, 0.3333, 0.5153], ["Ga", 0.3333, 0.6667, 0.5153], ["Ga", 0.3333, 0.1667, 0.5153], ["Ga", 0.5, 0.5, 0.5153], ["Ga", 0.6667, 0.8333, 0.5153], ["Ga", 0.5, 0.0, 0.5153], ["Ga", 0.6667, 0.3333, 0.5153], ["Ga", 0.8333, 0.6667, 0.5153], ["Ga", 0.8333, 0.1667, 0.5153], ["N", 0.1667, 0.6667, 0.5008], ["N", 0.3333, 1.0, 0.5008], ["N", 0.1667, 0.1667, 0.5008], ["N", 0.3333, 0.5, 0.5008], ["N", 0.5, 0.8333, 0.5008], ["N", 0.5, 0.3333, 0.5008], ["N", 0.6667, 0.6667, 0.5008], ["N", 0.8333, 1.0, 0.5008], ["N", 0.6667, 0.1667, 0.5008], ["N", 0.8333, 0.5, 0.5008], ["N", 0.0, 0.8333, 0.5008], ["N", 1.0, 0.3333, 0.5008], ["Ga", 0.1667, 0.6667, 0.4567], ["Ga", 0.3333, 1.0, 0.4567], ["Ga", 0.1667, 0.1667, 0.4567], ["Ga", 0.3333, 0.5, 0.4567], ["Ga", 0.5, 0.8333, 0.4567], ["Ga", 0.5, 0.3333, 0.4567], ["Ga", 0.6667, 0.6667, 0.4567], ["Ga", 0.8333, 1.0, 0.4567], ["Ga", 0.6667, 0.1667, 0.4567], ["Ga", 0.8333, 0.5, 0.4567], ["Ga", 0.0, 0.8333, 0.4567], ["Ga", 1.0, 0.3333, 0.4567], ["N", 0.0, 0.5, 0.4423], ["N", 0.1667, 0.8333, 0.4423], ["N", 0.0, 0.0, 0.4423], ["N", 0.1667, 0.3333, 0.4423], ["N", 0.3333, 0.6667, 0.4423], ["N", 0.3333, 0.1667, 0.4423], ["N", 0.5, 0.5, 0.4423], ["N", 0.6667, 0.8333, 0.4423], ["N", 0.5, 0.0, 0.4423], ["N", 0.6667, 0.3333, 0.4423], ["N", 0.8333, 0.6667, 0.4423], ["N", 0.8333, 0.1667, 0.4423], ["Ga", 0.0, 0.5, 0.3982], ["Ga", 0.1667, 0.8333, 0.3982], ["Ga", 0.0, 0.0, 0.3982], ["Ga", 0.1667, 0.3333, 0.3982], ["Ga", 0.3333, 0.6667, 0.3982], ["Ga", 0.3333, 0.1667, 0.3982], ["Ga", 0.5, 0.5, 0.3982], ["Ga", 0.6667, 0.8333, 0.3982], ["Ga", 0.5, 0.0, 0.3982], ["Ga", 0.6667, 0.3333, 0.3982], ["Ga", 0.8333, 0.6667, 0.3982], ["Ga", 0.8333, 0.1667, 0.3982], ["N", 0.1667, 0.6667, 0.3838], ["N", 0.3333, 1.0, 0.3838], ["N", 0.1667, 0.1667, 0.3838], ["N", 0.3333, 0.5, 0.3838], ["N", 0.5, 0.8333, 0.3838], ["N", 0.5, 0.3333, 0.3838], ["N", 0.6667, 0.6667, 0.3838], ["N", 0.8333, 1.0, 0.3838], ["N", 0.6667, 0.1667, 0.3838], ["N", 0.8333, 0.5, 0.3838], ["N", 0.0, 0.8333, 0.3838], ["N", 1.0, 0.3333, 0.3838], ["H", 0.3333, 1.0, 0.3608], ["H", 0.1667, 0.1667, 0.3608], ["H", 0.3333, 0.5, 0.3608], ["H", 0.5, 0.8333, 0.3608], ["H", 0.6667, 0.6667, 0.3608], ["H", 0.6667, 0.1667, 0.3608], ["H", 0.8333, 0.5, 0.3608], ["H", 0.0, 0.8333, 0.3608], ["H", 1.0, 0.3333, 0.3608], ["Ga", 0.0019, 0.5, 0.0014], ["Ga", 0.1715, 0.8392, 0.9997], ["Ga", 0.0028, 0.0042, 0.9996], ["Ga", 0.1665, 0.3335, 0.0023], ["Ga", 0.3337, 0.6684, 0.0008], ["Ga", 0.3391, 0.1739, 0.9973], ["Ga", 0.4958, 0.5021, 0.0005], ["Ga", 0.67, 0.8355, 0.0005], ["Ga", 0.4986, 0.999, 0.9983], ["Ga", 0.6682, 0.3418, 0.9992], ["Ga", 0.8403, 0.6733, 0.9996], ["Ga", 0.8357, 0.1699, 0.0007], ["N", 0.1681, 0.6711, 0.0143], ["N", 0.3374, 0.0061, 0.0134], ["N", 0.1716, 0.1682, 0.0143], ["N", 0.3317, 0.5032, 0.0157], ["N", 0.5008, 0.8347, 0.0145], ["N", 0.5024, 0.3386, 0.0145], ["N", 0.6692, 0.667, 0.0134], ["N", 0.8368, 0.0029, 0.0151], ["N", 0.665, 0.1702, 0.0125], ["N", 0.8354, 0.5044, 0.0146], ["N", 0.0053, 0.8388, 0.0143], ["N", 0.0001, 0.334, 0.0159], ["Ga", 0.1669, 0.6676, 0.0584], ["Ga", 0.3343, 0.0015, 0.0577], ["Ga", 0.1677, 0.1663, 0.0581], ["Ga", 0.3332, 0.5006, 0.0591], ["Ga", 0.5001, 0.8338, 0.0583], ["Ga", 0.5, 0.3336, 0.0581], ["Ga", 0.6672, 0.6665, 0.0579], ["Ga", 0.8343, 0.0004, 0.0585], ["Ga", 0.6659, 0.1671, 0.0575], ["Ga", 0.8331, 0.5005, 0.0583], ["Ga", 0.0009, 0.8343, 0.0583], ["Ga", 0.9998, 0.3332, 0.0591], ["N", 0.0, 0.5, 0.073], ["N", 0.1667, 0.8333, 0.073], ["N", 0.0, 0.0, 0.073], ["N", 0.1667, 0.3333, 0.073], ["N", 0.3333, 0.6667, 0.073], ["N", 0.3333, 0.1667, 0.073], ["N", 0.5, 0.5, 0.073], ["N", 0.6667, 0.8333, 0.073], ["N", 0.5, 0.0, 0.073], ["N", 0.6667, 0.3333, 0.073], ["N", 0.8333, 0.6667, 0.073], ["N", 0.8333, 0.1667, 0.073], ["Ga", 0.0, 0.5, 0.1171], ["Ga", 0.1667, 0.8333, 0.1171], ["Ga", 0.0, 0.0, 0.1171], ["Ga", 0.1667, 0.3333, 0.1171], ["Ga", 0.3333, 0.6667, 0.1171], ["Ga", 0.3333, 0.1667, 0.1171], ["Ga", 0.5, 0.5, 0.1171], ["Ga", 0.6667, 0.8333, 0.1171], ["Ga", 0.5, 0.0, 0.1171], ["Ga", 0.6667, 0.3333, 0.1171], ["Ga", 0.8333, 0.6667, 0.1171], ["Ga", 0.8333, 0.1667, 0.1171], ["N", 0.1667, 0.6667, 0.1315], ["N", 0.3333, 1.0, 0.1315], ["N", 0.1667, 0.1667, 0.1315], ["N", 0.3333, 0.5, 0.1315], ["N", 0.5, 0.8333, 0.1315], ["N", 0.5, 0.3333, 0.1315], ["N", 0.6667, 0.6667, 0.1315], ["N", 0.8333, 1.0, 0.1315], ["N", 0.6667, 0.1667, 0.1315], ["N", 0.8333, 0.5, 0.1315], ["N", 0.0, 0.8333, 0.1315], ["N", 1.0, 0.3333, 0.1315], ["Ga", 0.1667, 0.6667, 0.1756], ["Ga", 0.3333, 1.0, 0.1756], ["Ga", 0.1667, 0.1667, 0.1756], ["Ga", 0.3333, 0.5, 0.1756], ["Ga", 0.5, 0.8333, 0.1756], ["Ga", 0.5, 0.3333, 0.1756], ["Ga", 0.6667, 0.6667, 0.1756], ["Ga", 0.8333, 1.0, 0.1756], ["Ga", 0.6667, 0.1667, 0.1756], ["Ga", 0.8333, 0.5, 0.1756], ["Ga", 0.0, 0.8333, 0.1756], ["Ga", 1.0, 0.3333, 0.1756], ["N", 0.0, 0.5, 0.19], ["N", 0.1667, 0.8333, 0.19], ["N", 0.0, 0.0, 0.19], ["N", 0.1667, 0.3333, 0.19], ["N", 0.3333, 0.6667, 0.19], ["N", 0.3333, 0.1667, 0.19], ["N", 0.5, 0.5, 0.19], ["N", 0.6667, 0.8333, 0.19], ["N", 0.5, 0.0, 0.19], ["N", 0.6667, 0.3333, 0.19], ["N", 0.8333, 0.6667, 0.19], ["N", 0.8333, 0.1667, 0.19], ["Ga", 0.0, 0.5, 0.2341], ["Ga", 0.1667, 0.8333, 0.2341], ["Ga", 0.0, 0.0, 0.2341], ["Ga", 0.1667, 0.3333, 0.2341], ["Ga", 0.3333, 0.6667, 0.2341], ["Ga", 0.3333, 0.1667, 0.2341], ["Ga", 0.5, 0.5, 0.2341], ["Ga", 0.6667, 0.8333, 0.2341], ["Ga", 0.5, 0.0, 0.2341], ["Ga", 0.6667, 0.3333, 0.2341], ["Ga", 0.8333, 0.6667, 0.2341], ["Ga", 0.8333, 0.1667, 0.2341], ["N", 0.1667, 0.6667, 0.2486], ["N", 0.3333, 1.0, 0.2486], ["N", 0.1667, 0.1667, 0.2486], ["N", 0.3333, 0.5, 0.2486], ["N", 0.5, 0.8333, 0.2486], ["N", 0.5, 0.3333, 0.2486], ["N", 0.6667, 0.6667, 0.2486], ["N", 0.8333, 1.0, 0.2486], ["N", 0.6667, 0.1667, 0.2486], ["N", 0.8333, 0.5, 0.2486], ["N", 0.0, 0.8333, 0.2486], ["N", 1.0, 0.3333, 0.2486], ["H", 0.3333, 1.0, 0.2715], ["H", 0.1667, 0.1667, 0.2715], ["H", 0.3333, 0.5, 0.2715], ["H", 0.5, 0.8333, 0.2715], ["H", 0.6667, 0.6667, 0.2715], ["H", 0.6667, 0.1667, 0.2715], ["H", 0.8333, 0.5, 0.2715], ["H", 0.0, 0.8333, 0.2715], ["H", 1.0, 0.3333, 0.2715], ["O", 0.9061, 0.5407, 0.7378], ["O", 0.9338, 0.0196, 0.7917], ["Hf", 0.3299, 0.5144, 0.6985], ["O", 0.724, 0.9784, 0.8492], ["Hf", 0.0669, 0.5839, 0.877], ["O", 0.4025, 0.1259, 0.7259], ["O", 0.8999, 0.7943, 0.8979], ["Hf", 0.1349, 0.0851, 0.8123], ["O", 0.0256, 0.3814, 0.7711], ["O", 0.6084, 0.4001, 0.8457], ["Mg", 0.006, 0.1741, 0.9368], ["O", 0.9871, 0.5691, 0.7961], ["O", 0.0152, 0.403, 0.8466], ["O", 0.3828, 0.0419, 0.7903], ["Hf", 0.3413, 0.8631, 0.818], ["O", 0.4399, 0.8476, 0.7323], ["O", 0.0543, 0.2239, 0.7315], ["O", 0.8291, 0.7497, 0.7252], ["O", 0.4524, 0.488, 0.9598], ["Hf", 0.8952, 0.3619, 0.8082], ["Hf", 0.8708, 0.1937, 0.7438], ["O", 0.8616, 0.7991, 0.8393], ["O", 0.2586, 0.6188, 0.8998], ["O", 0.8949, 0.5872, 0.8543], ["Hf", 0.5467, 0.238, 0.814], ["O", 0.1603, 0.7163, 0.8412], ["Hf", 0.3216, 0.8116, 0.9304], ["O", 0.1697, 0.9464, 0.8386], ["O", 0.7235, 0.3396, 0.7846], ["Hf", 0.2052, 0.3431, 0.7629], ["O", 0.4285, 0.4912, 0.9053], ["O", 0.8884, 0.6963, 0.9583], ["O", 0.5242, 0.8903, 0.7961], ["O", 0.6797, 0.8045, 0.7749], ["Hf", 0.2543, 0.0044, 0.7539], ["O", 0.3138, 0.6554, 0.9583], ["Hf", 0.415, 0.4312, 0.8198], ["O", 0.5579, 0.6045, 0.84], ["O", 0.1797, 0.3491, 0.6743], ["Hf", 0.5549, 0.9765, 0.8721], ["O", 0.8399, 0.6497, 0.6745], ["O", 0.1631, 0.8313, 0.6728], ["O", 0.7938, 0.2707, 0.7163], ["Hf", 0.8657, 0.9316, 0.8753], ["O", 0.8515, 0.0378, 0.9089], ["Hf", 0.6832, 0.9948, 0.9369], ["O", 0.7987, 0.1574, 0.7883], ["O", 0.7624, 0.9999, 0.7288], ["Hf", 0.4592, 0.7258, 0.7646], ["O", 0.1587, 0.7934, 0.7318], ["Hf", 0.8723, 0.5279, 0.9359], ["Mg", 0.1338, 0.1642, 0.698], ["Hf", 0.2789, 0.4809, 0.934], ["O", 0.2709, 0.7239, 0.7829], ["O", 0.3429, 0.2187, 0.8341], ["O", 0.155, 0.0323, 0.9024], ["Hf", 0.4625, 0.2963, 0.7023], ["O", 0.196, 0.8585, 0.9572], ["O", 0.5155, 0.8415, 0.9068], ["Hf", 0.0399, 0.8729, 0.9317], ["O", 0.4773, 0.2398, 0.8952], ["O", 0.4659, 0.0577, 0.844], ["Hf", 0.5965, 0.8848, 0.7036], ["O", 0.6726, 0.8081, 0.6727], ["O", 0.4902, 0.9631, 0.9562], ["O", 0.5082, 0.9659, 0.6756], ["O", 0.0739, 0.9799, 0.7303], ["O", 0.3114, 0.1842, 0.6729], ["Hf", 0.7228, 0.4994, 0.7648], ["O", 0.3498, 0.9346, 0.8934], ["Hf", 0.4563, 0.6518, 0.876], ["O", 0.0775, 0.8904, 0.7859], ["O", 0.8897, 0.4233, 0.8982], ["O", 0.3793, 0.2088, 0.957], ["O", 0.0334, 0.1025, 0.8514], ["O", 0.6974, 0.4917, 0.9032], ["O", 0.0082, 0.9845, 0.6738], ["O", 0.6436, 0.4602, 0.7226], ["Hf", 0.3071, 0.0742, 0.875], ["O", 0.6601, 0.1378, 0.8995], ["Hf", 0.7291, 0.9657, 0.8045], ["O", 0.4902, 0.495, 0.6751], ["Hf", 0.6906, 0.3177, 0.88], ["O", 0.2304, 0.1673, 0.7713], ["O", 0.2342, 0.5405, 0.7361], ["Hf", 0.7251, 0.6173, 0.8654], ["O", 0.1251, 0.3246, 0.9036], ["Mg", 0.3083, 0.8276, 0.698], ["O", 0.332, 0.6726, 0.6747], ["O", 0.4288, 0.7907, 0.8491], ["Hf", 0.8886, 0.856, 0.7632], ["Hf", 0.0086, 0.8293, 0.6984], ["O", 0.0665, 0.6943, 0.9127], ["O", 0.9853, 0.4843, 0.9608], ["Hf", 0.8165, 0.4428, 0.698], ["Hf", 0.5051, 0.3694, 0.9327], ["O", 0.6765, 0.8473, 0.96], ["O", 0.3058, 0.4725, 0.8526], ["O", 0.6333, 0.3278, 0.673], ["O", 0.1548, 0.328, 0.9612], ["O", 0.5221, 0.676, 0.7218], ["O", 0.5323, 0.3926, 0.7882], ["O", 0.8299, 0.677, 0.7867], ["O", 0.9734, 0.4813, 0.6726], ["O", 0.7253, 0.2565, 0.8383], ["Hf", 0.1018, 0.6025, 0.7567], ["Hf", 0.9983, 0.7418, 0.8225], ["O", 0.3325, 0.3542, 0.7245], ["O", 0.0149, 0.0069, 0.9579], ["O", 0.1769, 0.2977, 0.8098], ["O", 0.667, 0.7514, 0.8833], ["Mg", 0.6672, 0.645, 0.6978], ["Hf", 0.1194, 0.3104, 0.8597], ["O", 0.6779, 0.3923, 0.9574], ["O", 0.3794, 0.5243, 0.7826], ["O", 0.8321, 0.1558, 0.9596]]}, "definitions": "The barrier for holes is the channel's valence edge less the insulator's, and that for electrons is the insulator's conduction edge less the channel's. By our own rule, the glass's valence edge passes over one filled level for every 20 anions, which in oxides usually puts it 0.2 to 0.7 eV under the highest, and with nitrogen can put it further. Its conduction edge passes over up to as many empty levels that are spread over fewer than ten atoms.", "run_times": ["r²SCAN and HSE06 on the channel's crystal (4 atoms): 11 s on 16 vCPUs (Intel Xeon).", "melt, quench and vibrations of the glass with PET-MAD, 6 runs (104 atoms): 1,799 to 2,653 s each on 4 vCPUs (AMD EPYC).", "r²SCAN relaxation of the glass in the DFT code, 6 runs (104 atoms): 200 to 712 s each on 16 vCPUs (AMD EPYC).", "levels of the glass in the DFT code, once with HSE06 and twice with dielectric-dependent PBE0, 6 runs (104 atoms): 451 to 629 s each on 16 vCPUs (AMD EPYC).", "melt and quench of the insulator on the channel with PET-MAD, 10 runs (284 atoms): 1,389 to 2,737 s each on 16 vCPUs (AMD EPYC).", "r²SCAN relaxation of the stack in the DFT code, 10 runs (374 atoms): 408 to 1,107 s each on 16 vCPUs (AMD EPYC, Intel Xeon)."]}